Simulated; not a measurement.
{"formula": "PtAu2Sn8", "space_group": "C2/m", "property": "relaxed structure and formation energy", "method": {"name": "r²SCAN", "program": "dft", "known_error": "On alloys and other crystals with few anions or none in our tests, it missed measured formation enthalpies by 0.05 eV per atom and volumes by 1.5% on average. Its competing phases and elements may have used any of our builds. Put on one zero, their energies agreed within 0.13 meV per atom in nine of ten, but about one magnetic run in fifty ended in another state."}, "notes": ["The values with spin–orbit coupling rest on a further run, with no atom moved. All the others leave it out.", "The hull is built from a list of measured and predicted phases of these elements, in the same method. Most of those were relaxed by a learned potential and then loosely by DFT, which in a few left the potential's cell as it was.", "In our tests the cohesive energies of 22 transition metals missed by 0.4 eV per atom on average, and a compound carries its elements' errors in proportion.", "The states at the Fermi level are averaged over about 0.1 eV.", "A label such as Sn1 counts that element's sites, in the structure's order.", "The formation energy is relative to fcc Pt, fcc Au and grey Sn.", "Our list of phases has no other structure of this formula, so none was compared.", "r²SCAN puts grey tin, the reference for Sn, about 0.1 eV per atom too far below white tin, the metal (against the real difference in Mehl et al., arXiv:2010.07168). So a metal's formation energy can be about 0.1 eV too high for each Sn atom, as our fit to measured intermetallics also finds, with a wide scatter. That changes its energy above the hull only where elemental Sn is a competing phase."], "values": {"formation_energy_eV_per_atom": -0.11, "energy_above_hull_meV_per_atom": 62, "cohesive_energy_eV_per_atom": 3.62, "band_gap_eV": 0.0, "states_at_fermi_level_per_eV_per_atom": 0.4, "unenhanced_sommerfeld_coefficient_mJ_per_K2_per_mol_of_atoms": 0.94, "density_g_per_cm3": 9.22, "volume_Å3_per_atom": 25.2, "magnetic_order": "none", "formation_energy_with_spin_orbit_eV_per_atom": -0.112, "band_gap_with_spin_orbit_eV": 0.0, "states_at_fermi_level_with_spin_orbit_per_eV_per_atom": 0.39, "dimensions_of_bonding": 3, "is_polar": false, "nearest_neighbours_Å": {"Pt–Sn": 2.66, "Au–Sn": 2.77}, "neighbours": {"Pt": "6 Sn (2 at 2.66 and 4 at 2.67 Å) [octahedron, angles 87 to 93°]", "Au": "6 Sn (3 at 2.77, 2 at 2.80 and 1 at 2.83 Å) [octahedron, angles 83 to 96°]", "Sn1": "1 Pt at 2.66 Å, 2 Au at 2.77 Å and 1 Sn at 2.98 Å", "Sn2": "2 Au at 2.80 Å and 4 Sn (1 at 2.98, 1 at 3.08 and 2 at 3.26 Å)", "Sn3": "1 Au at 2.83 Å and 5 Sn (2 at 3.07, 1 at 3.08 and 2 at 3.26 Å)", "Sn4": "2 Pt at 2.67 Å, 1 Au at 2.77 Å and 1 Sn at 2.91 Å"}, "shortest_distances_of_other_pairs_Å": {"Pt–Pt": 3.73, "Au–Au": 3.73}, "lowest_mixture_of_other_formulas": [{"formula": "Au2Sn3", "space_group": "Pnma", "share_of_atoms": 0.455, "formation_energy_eV_per_atom": -0.115, "structure_is_from": "our own calculations"}, {"formula": "PtSn2", "space_group": "Fm-3m", "share_of_atoms": 0.273, "formation_energy_eV_per_atom": -0.438, "structure_is_from": "the Materials Project"}, {"formula": "Sn", "share_of_atoms": 0.273}], "energy_above_that_mixture_meV_per_atom": 62}, "structure": {"cell": {"a": 26.31, "b": 3.731, "c": 5.669, "beta": 94.86}, "sites": [["Pt", "2a", 0, 0, 0], ["Au", "4i", 0.3694, 0, 0.4443], ["Sn", "4i", 0.0931, 0, 0.2245], ["Sn", "4i", 0.1736, 0, 0.8839], ["Sn", "4i", 0.2786, 0, 0.6805], ["Sn", "4i", 0.4658, 0, 0.2844]], "relaxed_in": "r²SCAN", "before_relaxation": {"source": "a calculated one from the Alexandria database", "space_group": "C2/m", "cell": {"a": 25.345, "b": 4.023, "c": 5.685, "beta": 97.75}, "sites": [["Pt", "2a", 0, 0, 0], ["Au", "4i", 0.3667, 0, 0.4165], ["Sn", "4i", 0.0961, 0, 0.2605], ["Sn", "4i", 0.1748, 0, 0.9062], ["Sn", "4i", 0.2784, 0, 0.6774], ["Sn", "4i", 0.467, 0, 0.2632]]}}, "notes_on_the_results": {"notes": ["DFT reaches this structure both by itself and after a learned potential has taken the relaxation's first steps. No distortion of lower symmetry was looked for, except any that an order of spins or orbitals brings, so the crystal may be unstable against one.", "No moments survive from a start with parallel spins."]}, "run_times": {"relaxation_and_ground_state": ["The learned potential PET-MAD, first guess at the structure, which DFT may not use (11 atoms): 20 s on 4 vCPUs (AMD EPYC).", "r²SCAN single point, 4 runs (11 atoms): from 13 s (40 k-points, spin-polarised) to 31 s (144 k-points, light settings) on 4 vCPUs (Intel Xeon), summing to 91 s.", "r²SCAN single point, 4 runs (11 atoms): from 7 s (144 k-points, spin-polarised, light settings) to 29 s (405 k-points) on 16 vCPUs, summing to 57 s.", "r²SCAN relaxation, 6 runs (11 atoms): from 7 s (60 k-points, 4 steps) to 34 s (405 k-points, 8 steps) on 16 vCPUs, summing to 2.2 min.", "r²SCAN single point with band energies (11 atoms, 192 k-points, bands at 222 k-points): 22 s on 16 vCPUs (AMD EPYC).", "r²SCAN single point with density of states (11 atoms, 100 k-points, 800-point k-mesh for the density of states): 17 s on 16 vCPUs (AMD EPYC).", "r²SCAN+SOC single point with density of states (11 atoms, 100 k-points, 800-point k-mesh for the density of states): 44 s on 16 vCPUs (AMD EPYC).", "Together these used 81 vCPU-minutes."]}}